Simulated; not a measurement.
{"formula": "Ca2Mg3Rh2", "space_group": "C2/m", "property": "relaxed structure and formation energy", "method": {"name": "r²SCAN", "program": "dft", "known_error": "On alloys and other crystals with few anions or none in our tests, it missed measured formation enthalpies by 0.05 eV per atom and volumes by 1.5% on average. Its competing phases and elements may have used any of our builds. Put on one zero, their energies agreed within 0.13 meV per atom in nine of ten, but about one magnetic run in fifty ended in another state."}, "notes": ["A learned potential took the relaxation's first steps, and DFT finished it. No distortion of lower symmetry was looked for, except any that an order of spins or orbitals brings, so the crystal may be unstable against one.", "The hull is built from a list of measured and predicted phases of these elements, in the same method. Most of those were relaxed by a learned potential and then loosely by DFT, which in a few left the potential's cell as it was.", "In our tests the cohesive energies of 22 transition metals missed by 0.4 eV per atom on average, and a compound carries its elements' errors in proportion.", "The states at the Fermi level are averaged over about 0.1 eV.", "A label such as Mg1 counts that element's sites, in the structure's order.", "The formation energy is relative to fcc Ca, hcp Mg and fcc Rh.", "Our list of phases has no other structure of this formula, so none was compared."], "values": {"formation_energy_eV_per_atom": -0.385, "energy_above_hull_meV_per_atom": 9, "cohesive_energy_eV_per_atom": 3.27, "band_gap_eV": 0.0, "states_at_fermi_level_per_eV_per_atom": 0.48, "unenhanced_sommerfeld_coefficient_mJ_per_K2_per_mol_of_atoms": 1.13, "density_g_per_cm3": 3.91, "volume_Å3_per_atom": 21.76, "magnetic_order": "none", "dimensions_of_bonding": 3, "is_polar": false, "nearest_neighbours_Å": {"Mg–Rh": 2.67, "Ca–Rh": 2.99}, "neighbours": {"Ca": "4 Rh (1 at 2.99, 2 at 3.08 and 1 at 3.11 Å), 8 Mg at 3.30 to 3.50 Å and 2 Ca at 3.68 Å", "Mg1": "4 Rh at 2.67 Å, 2 Mg at 2.99 Å and 6 Ca (4 at 3.34 and 2 at 3.39 Å) [distorted icosahedron]", "Mg2": "3 Rh (2 at 2.74 and 1 at 2.75 Å), 4 Mg (2 at 2.93, 1 at 2.99 and 1 at 3.53 Å) and 5 Ca (1 at 3.30, 2 at 3.43 and 2 at 3.50 Å)", "Rh": "5 Mg (2 at 2.67, 2 at 2.74 and 1 at 2.75 Å) and 4 Ca (1 at 2.99, 2 at 3.08 and 1 at 3.11 Å)"}, "shortest_distances_of_other_pairs_Å": {"Rh–Rh": 3.25}, "lowest_mixture_of_other_formulas": [{"formula": "CaMg2Rh", "space_group": "Pnma", "share_of_atoms": 0.762, "formation_energy_eV_per_atom": -0.385, "structure_is_by_analogy": true}, {"formula": "Ca2MgRh2", "space_group": "Immm", "share_of_atoms": 0.238, "formation_energy_eV_per_atom": -0.423, "structure_is_from": "OQMD"}], "energy_above_that_mixture_meV_per_atom": 9}, "structure": {"cell": {"a": 10.438, "b": 4.241, "c": 7.545, "beta": 114.16}, "sites": [["Ca", "4i", 0.3559, 0, 0.2082], ["Mg", "2a", 0, 0, 0], ["Mg", "4i", 0.1439, 0, 0.4337], ["Rh", "4i", 0.3595, 0, 0.7982]], "relaxed_in": "r²SCAN", "before_relaxation": {"source": "a calculated one from the Alexandria database", "space_group": "C2/m", "cell": {"a": 10.464, "b": 4.255, "c": 7.556, "beta": 113.63}, "sites": [["Ca", "4i", 0.3553, 0, 0.2076], ["Mg", "2a", 0, 0, 0], ["Mg", "4i", 0.1416, 0, 0.4358], ["Rh", "4i", 0.3582, 0, 0.7964]]}}, "notes_on_the_results": {"notes": ["The relaxed crystal is itself among the listed phases, one from OQMD.", "No lower state came from starting with parallel or opposed spins."]}, "run_times": {"relaxation_and_ground_state": ["The learned potential PET-MAD, first guess at the structure, which DFT may not use (7 atoms): 10 s on 4 vCPUs (AMD EPYC).", "r²SCAN single point, 7 runs (7 atoms): from 10 s (240 k-points, light settings) to 33 s (240 k-points, spin-polarised, light settings) on 4 vCPUs (AMD EPYC), summing to 2.3 min.", "r²SCAN single point, 4 runs (14 atoms, 120 k-points, spin-polarised, light settings): 8 to 17 s each on 16 vCPUs (AMD EPYC), summing to 52 s.", "r²SCAN relaxation (7 atoms, 288 k-points, 5 steps): 15 s on 16 vCPUs (AMD EPYC).", "r²SCAN single point with band energies (7 atoms, 288 k-points, bands at 424 k-points): 10 s on 16 vCPUs (AMD EPYC).", "Together these used 30 vCPU-minutes."]}}